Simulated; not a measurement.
{"material": "amorphous As₂₅Se₇₀S₅", "nominal_atomic_percent": {"As": 25.0, "S": 5.0, "Se": 70.0}, "how_its_cells_were_made": "A learned potential (a NEP) cooled 6 melts of about 100 atoms (starting temperature 1200 K) at 0.7 K/ps, under 0.3 GPa, and another, PET-MAD, annealed them. VASP, in r²SCAN+rVV10 without spin, then relaxed each glass's atoms and volume at 0 K. The melts were cooled under a load, which was chosen to bring six trial glasses near their measured densities. So fast a quench leaves more disorder than a real glass has, and the composition may really crystallise or unmix.", "cell": "Number 3 of 6. One cell's values scatter about the glass's.", "atoms_in_the_cell": {"As": 24, "S": 5, "Se": 68}, "structure": {"method": "A learned potential's quench, last relaxed in r²SCAN+rVV10 by our DFT code.", "cubic_cell_side_angstrom": 14.219, "positions_angstrom": {"As": [[1.42, 11.76, 9.33], [8.82, 8.01, 8.63], [5.07, 6.63, 9.16], [1.62, 7.22, 9.06], [12.98, 3.68, 8.69], [3.6, 3.92, 12.0], [8.78, 13.47, 8.05], [3.64, 14.16, 13.09], [9.3, 4.39, 7.71], [13.45, 6.08, 11.3], [13.48, 12.29, 11.93], [1.47, 12.97, 5.75], [7.75, 3.91, 10.78], [6.91, 1.93, 6.89], [2.31, 11.9, 0.66], [6.43, 4.27, 1.73], [4.33, 0.63, 4.77], [2.46, 8.45, 2.07], [12.03, 0.06, 0.14], [1.8, 6.14, 4.67], [7.25, 1.29, 3.86], [13.53, 13.4, 3.06], [10.01, 2.26, 2.05], [3.43, 2.26, 2.0]], "S": [[9.46, 1.59, 4.15], [9.56, 4.92, 9.93], [3.14, 11.96, 12.74], [13.07, 2.04, 5.98], [12.23, 2.19, 2.7]], "Se": [[9.81, 0.08, 0.99], [7.1, 5.73, 12.3], [3.81, 12.64, 5.53], [0.6, 7.1, 2.75], [13.23, 5.66, 13.66], [11.83, 10.71, 4.92], [5.22, 0.29, 11.3], [4.29, 11.3, 1.96], [11.87, 0.55, 7.1], [9.73, 10.42, 13.63], [1.69, 1.13, 12.16], [9.69, 6.64, 6.86], [7.27, 13.21, 6.3], [14.1, 5.87, 6.11], [12.71, 4.36, 2.59], [4.26, 3.06, 9.82], [6.85, 8.16, 1.26], [6.97, 13.1, 3.39], [4.69, 8.29, 4.73], [3.43, 4.89, 8.6], [3.58, 6.84, 0.63], [9.64, 10.03, 2.52], [8.45, 8.75, 12.42], [7.45, 10.42, 1.88], [0.68, 1.68, 14.21], [7.04, 1.91, 1.52], [9.99, 10.94, 10.11], [2.5, 8.24, 5.63], [11.36, 13.38, 12.23], [1.36, 7.22, 11.44], [5.13, 2.8, 13.3], [0.74, 11.65, 3.82], [11.55, 1.8, 9.16], [2.21, 1.52, 4.03], [4.89, 6.17, 11.66], [1.68, 3.58, 0.97], [11.28, 5.52, 4.05], [4.67, 12.96, 9.6], [11.75, 9.28, 13.49], [1.29, 9.71, 0.4], [7.7, 1.2, 9.05], [10.52, 9.67, 8.21], [11.0, 5.05, 13.4], [12.71, 9.99, 11.46], [6.53, 9.7, 11.82], [12.86, 12.19, 1.09], [13.84, 8.55, 8.71], [13.48, 8.13, 6.39], [7.58, 5.01, 3.74], [8.79, 2.62, 12.64], [6.92, 4.33, 7.52], [5.35, 13.4, 1.6], [9.61, 10.05, 4.93], [7.86, 11.77, 9.6], [6.12, 7.31, 6.32], [6.92, 9.2, 7.6], [9.38, 6.27, 2.87], [3.63, 8.57, 9.2], [4.52, 4.06, 3.18], [11.59, 13.04, 4.5], [0.47, 2.53, 7.4], [1.03, 11.03, 7.07], [0.01, 3.85, 10.73], [4.5, 1.91, 6.83], [13.49, 12.79, 9.6], [4.99, 8.65, 14.17], [2.56, 13.84, 8.99], [11.08, 2.84, 12.4]]}}, "density": {"method": "The volume that VASP's r²SCAN+rVV10 gave after the learned potential's quench.", "known_error": "It was about 4% under the measured density in 32 chalcogenide glasses and films.", "g_per_cm3": 4.23}, "thermal_conductivity": {"method": "Calculated by the harmonic theory of Allen and Feldman, in r²SCAN+rVV10 without spin, by our plane-wave PAW DFT code. That relaxed the cell's atoms again at its volume, to 0.003 eV/Å, and found its force constants by perturbation theory, at 300 eV and Γ. They were interpolated to 4×4×4 wavevectors. The long-ranged forces of the Born charges are left out in this cell, where the filled and empty levels at that k-point, which may be a defect's, lie within 0.5 eV, and the levels there are smeared by 0.05 eV. A mode's diffusivity sums its couplings to the others by the heat flux, and we gave that sum's delta function a Gaussian's standard deviation of 0.38 meV, which is four spacings of the lower half of the modes. The modes have Bose–Einstein statistics, and the structure is frozen at every temperature. Anharmonicity, the long free paths of sound waves, any electrons' heat and a film's interfaces are left out.", "known_error": "It usually reads low, and it failed its check on changes. For about 35 chalcogenide glasses and films at room temperature, it gave a median of about 0.75 of the measured value, and 0.6 to 1.15 for eight in ten. Most bulk selenides read about 0.7, as did Ge₂Sb₂Te₅, the best-measured film, while one laboratory's films and two Te-rich glasses mostly read high. It followed the changes among bulk Ge–Ga–Se glasses, but among like tellurides it did worse than assuming none. Other temperatures are unchecked, and many such glasses soften or crystallise below 600 K.", "cautions": ["Some of these results are doubtful; see the notes after them."], "at_300_k_w_per_m_k": 0.145, "along_x_y_and_z_at_300_k_w_per_m_k": [0.146, 0.121, 0.168], "by_temperature_w_per_m_k": {"100 K": 0.133, "150 K": 0.14, "200 K": 0.143, "250 K": 0.144, "300 K": 0.145, "400 K": 0.146, "500 K": 0.146, "600 K": 0.147}, "notes_on_the_results": {"cautions": ["In this cell, some interpolated modes away from Γ are imaginary, and are left out."]}}, "run_times": ["r²SCAN+rVV10 relaxation, perturbation theory and Allen–Feldman sums in our DFT code (97 atoms): 1,117 s on 16 vCPUs (AMD EPYC)."]}